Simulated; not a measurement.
{"formula": "BaCeO3", "space_group": "Imma", "property": "refractive index and optical absorption", "method": {"name": "r²SCAN by independent particles, moved to HSE06's gap, without excitons, local fields, phonons or spin–orbit coupling", "program": "dft", "known_error": "In our tests on 54 crystals with direct gaps over 1.2 eV, it missed the refractive index measured below the gap by 3% on average, while Abbe numbers were about a quarter too high, and absorption near the edge was often only half the measured."}, "notes": ["r²SCAN misplaces the f levels of Ce, so the transitions from or to them are unreliable.", "The onsets share the error of HSE06's gap. In our three tests on gaps that end in an empty f level, HSE06 without spin–orbit coupling lay 0 to 1.1 eV above the measured optical gap.", "The remaining notes are on the crystal's structure and ground state.", "The gap in r²SCAN is typically 20 to 30% too narrow, by our tests."], "caution": "Some of these results are doubtful; see the notes after them.", "structure": {"cell": {"a": 6.221, "b": 8.777, "c": 6.284}, "sites": [["Ba", "4e", 0, 0.25, 0.4902], ["Ce", "4a", 0, 0, 0], ["O", "4e", 0, 0.25, 0.9162], ["O", "8g", 0.25, 0.0472, 0.25]], "relaxed_in": "r²SCAN", "starting_structure": "a calculated one from the Materials Project"}, "values": {"refractive_index_at_long_wavelengths": 2.06, "electronic_permittivity": 4.24, "refractive_index_at_589_nm": 2.12, "refractive_index_at_589_nm_by_polarisation": {"along a": 2.1, "along b": 2.12, "along c": 2.13}, "birefringence_at_long_wavelengths": 0.028, "birefringence_at_589_nm": 0.03, "abbe_number": 25, "onset_of_direct_absorption_at_1_per_μm_eV": 4.46, "onset_above_band_gap_eV": 0.34, "onset_of_direct_absorption_at_10_per_μm_eV": 4.65, "direct_absorption_at_589_nm_per_μm": 0, "efficiency_of_an_ideal_solar_cell_0.5_μm_thick_by_direct_absorption_percent": 0.0}, "ground_state": {"method": "r²SCAN", "program": "dft", "energy_above_hull_meV_per_atom": 0, "magnetic_order": "none"}, "notes_on_the_results": {"notes": ["Every transition is moved up by 1.62 eV, which makes the least direct gap 4.12 eV, as in HSE06. That is also its band gap.", "The transition across r²SCAN's least direct gap, at Γ, is forbidden or nearly so: its Kane energy 2|p|²/m is under 0.01 eV. The first transition at that point whose mean Kane energy is 1 eV or more lies 0.84 eV higher.", "Direct absorption that is under 1 per μm, but can still matter in a thick piece, begins at the least direct gap of 4.12 eV.", "The polarisations' onsets lie close together: their spread, from where one reaches 1 per μm to where all do, is 0.05 eV.", "Up to 11 eV, the mean ε₂, smoothed, has peaks of 5.6 at 5.6 eV and 6.7 at 9.1 eV.", "Spin–orbit coupling, which is left out, narrows the least direct gap by 0.28 eV, and may move the onsets by as much."]}, "run_times": {"this_property": ["HSE06 single point (10 atoms, 4×4×4 k-mesh): 22 s on 16 vCPUs (AMD EPYC).", "r²SCAN single point with independent-particle optics, 2 runs (10 atoms, 5×5×5 k-mesh): 14 s (1 k-point for the optics, 50 empty bands) and 2.3 min (69 empty bands) on 4 vCPUs (AMD EPYC).", "Together these used 16 vCPU-minutes."]}}